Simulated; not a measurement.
{"formula": "TiBO3", "space_group": "C2/c", "property": "Bader charges", "method": {"name": "r²SCAN+U (U = 1.4 eV on Ti), with Bader's analysis of the density", "program": "our DFT code", "known_error": "In our tests on over 100 crystals, our DFT code's and VASP's mean charges of an element differed by 0.01 e in the median, and by about 0.3 e at most, in perchlorates, where our DFT code's match a calculation with all the electrons."}, "notes": ["A Bader charge is not an oxidation state: in a salt it's usually smaller, and in an alloy it also counts how the atoms share the space.", "Our own script averages the atoms' charges, and gives any maximum of the density on a bond between two like atoms of a non-metal or metalloid to those atoms.", "The remaining notes are on the crystal's structure and ground state.", "r²SCAN+U can choose the wrong magnetic order, or give one to a crystal that really has none.", "A U can give moments to a compound with one d electron that really has none, as it does the metal SrVO₃, and VO₂, whose ions really pair.", "With a U, an order of the d orbitals can distort a crystal far more than it really does."], "caution": "The crystal's structure or ground state is in some doubt; see the notes after the results.", "structure": {"cell": {"a": 8.184, "b": 4.633, "c": 5.675, "beta": 118.16}, "sites": [["Ti", "4c", 0.25, 0.25, 0], ["B", "4e", 0, 0.2503, 0.25], ["O", "4e", 0, 0.5468, 0.25], ["O", "8f", 0.1458, 0.0997, 0.2514]], "relaxed_in": "r²SCAN+U (U = 1.4 eV on Ti)", "starting_structure": "a measured one from the Crystallography Open Database"}, "values": {"mean_charges_e": {"Ti": 2.14, "B": 2.42, "O": -1.52}, "mean_basin_volumes_Å3": {"Ti": 8.2, "B": 1.5, "O": 12.6}}, "ground_state": {"method": "r²SCAN+U", "program": "our DFT code", "energy_above_hull_meV_per_atom": 0, "magnetic_order": "ferromagnetic", "kind_of_order_is_decided_in_this_method": false}, "notes_on_the_results": {"notes": ["The remaining notes are on the crystal's structure and ground state.", "The crystal's relaxation began in space group R-3c with 10 atoms in the primitive cell, and didn't keep that symmetry.", "The magnetic order is undecided, since the lowest states are too close to rank with confidence.", "The gap depends on the order: in r²SCAN+U and on the same k-points, another state, with opposed spins and no net moment, has a gap that is 0.28 eV wider."]}, "run_times": {"this_property": ["Our DFT code, r²SCAN+U single point with Bader charges (10 atoms, 400 k-points, spin-polarised): 13 s on 16 vCPUs (Intel Xeon)."]}}